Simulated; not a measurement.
{"formula": "PSe", "space_group": "C2/m", "property": "relaxed structure and formation energy", "method": {"name": "r²SCAN+rVV10", "program": "dft", "known_error": "On crystals of molecules or chains in our tests, it missed measured formation enthalpies by 0.07 eV per atom and volumes by 3% on average. Its competing phases and elements may have used any of our builds. Put on one zero, their energies agreed within 0.13 meV per atom in nine of ten, but about one magnetic run in fifty ended in another state."}, "notes": ["The hull is built from a list of measured and predicted phases of these elements, in the same method. Most of those were relaxed by a learned potential and then loosely by DFT, which in a few left the potential's cell as it was."], "caution": "Some of these results are doubtful; see the notes after them.", "values": {"formation_energy_eV_per_atom": -0.028, "energy_above_hull_meV_per_atom": 54, "cohesive_energy_eV_per_atom": 3.15, "band_gap_eV": 0.85, "gap_is_direct": false, "least_direct_gap_eV": 1.28, "density_g_per_cm3": 3.64, "volume_Å3_per_atom": 25.05, "magnetic_order": "none", "dimensions_of_bonding": 1, "is_polar": false, "nearest_neighbours_Å": {"P–P": 2.23, "P–Se": 2.31}, "neighbours": {"P": "1 P at 2.23 Å and 2 Se at 2.31 Å", "Se": "2 P at 2.31 Å (93° apart)"}, "lowest_mixture_of_other_formulas": [{"formula": "P2Se3", "space_group": "P2_1/c", "share_of_atoms": 0.833, "formation_energy_eV_per_atom": -0.069, "structure_is_by_analogy": true}, {"formula": "P", "share_of_atoms": 0.167}], "energy_above_that_mixture_meV_per_atom": 29}, "structure": {"cell": {"a": 10.978, "b": 3.355, "c": 5.459, "beta": 94.65}, "sites": [["P", "4i", 0.0089, 0, 0.2049], ["Se", "4i", 0.3463, 0, 0.7641]], "relaxed_in": "r²SCAN+rVV10", "before_relaxation": {"source": "a calculated one from the Alexandria database", "space_group": "C2/m", "cell": {"a": 12.442, "b": 3.371, "c": 5.781, "beta": 97.19}, "sites": [["P", "4i", 0.0131, 0, 0.1945], ["Se", "4i", 0.357, 0, 0.7821]]}}, "notes_on_the_results": {"notes": ["DFT reaches this structure both by itself and after a learned potential has taken the relaxation's first steps. No distortion of lower symmetry was looked for, except any that an order of spins or orbitals brings, so the crystal may be unstable against one.", "The strongest bonds, judged by their lengths, form chains, and the shortest contact between those is P–P at 3.24 Å.", "The formation energy is relative to black P (measured enthalpies usually start from red P or else from white P, which lies higher) and trigonal Se.", "The crystal lies 54 meV per atom above another structure of this formula, one from the Materials Project in space group P2_1/c. That structure has a formation energy of −0.082 eV per atom and 26.4 Å³ per atom, and is listed with 32 atoms in its primitive cell. On its own mesh of k-points, that structure's gap is 2.4 eV in r²SCAN+rVV10. The Materials Project or the COD lists a sample in that space group.", "No moments survive from a start with parallel spins.", "The band gap is indirect, from a point near k = (1, 0.08, 0) to the zone-boundary point k = (1, 0, −0.5). The least direct gap lies at a point near k = (0.96, 0, −0.06). Here k is in the reciprocal axes of the conventional cell.", "At its size, the gap in r²SCAN+rVV10 is typically 20 to 40% too narrow, by our tests, and can be under half the real one."]}, "run_times": {"relaxation_and_ground_state": ["The learned potential PET-MAD, first guess at the structure, which DFT may not use (4 atoms): 15 s on 4 vCPUs (AMD EPYC).", "r²SCAN+rVV10 single point, 2 runs (4 atoms, 80 k-points, spin-polarised): 8 to 10 s each on 4 vCPUs.", "r²SCAN+rVV10 relaxation, 4 runs (4 atoms): from 8 s (60 k-points, 8 steps) to 19 s (200 k-points, 10 steps) on 4 vCPUs (Intel Xeon), summing to 50 s.", "r²SCAN+rVV10 relaxation (4 atoms, 432 k-points, 2 steps): 5 s on 16 vCPUs (AMD EPYC).", "r²SCAN+rVV10 single point with band energies (4 atoms, 216 k-points, bands at 368 k-points): 8 s on 16 vCPUs (AMD EPYC).", "r²SCAN+rVV10 single point with band energies, 2 runs (4 atoms, 216 k-points): 7 s (bands at 37 k-points) and 8 s (bands at 35 k-points) on 4 vCPUs (AMD EPYC).", "Together these used 10 vCPU-minutes."]}}